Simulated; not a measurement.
{"formula": "C18H48Ge4Si", "space_group": "R3", "property": "effective masses", "method": {"name": "r²SCAN+rVV10 without spin–orbit coupling or phonons, as the bare bands' conductivity masses, averaged over each edge's carriers at 300 K", "program": "The DFT code and BoltzTraP2 26.3.1"}, "notes": ["A carrier's mass is the harmonic mean over directions.", "The distance to the next band is the least at one k-point, among the states within 0.1 eV of the edge.", "A density-of-states mass gives the effective density of states at 300 K, and can lie under the conductivity mass where a band isn't parabolic.", "Coordinates of k are in the reciprocal axes of the conventional cell.", "The remaining notes are on the crystal's structure and ground state.", "In a crystal of molecules, the gap in r²SCAN+rVV10 was typically 35 to 45% narrower than by G₀W₀ in our tests."], "caution": "Some of these results are doubtful; see the notes after them.", "structure": {"cell": {"a": 14.343, "c": 10.739}, "sites": [["Ge", "3a", 0, 0, -0.0012], ["Ge", "9b", 0.0618, 0.8854, 0.09], ["Si", "3a", 0, 0, 0.776], ["C", "9b", 0.0216, 0.1362, 0.7238], ["C", "9b", 0.0323, 0.8686, 0.2694], ["C", "9b", 0.0511, 0.269, 0.0693], ["C", "9b", 0.0534, 0.1646, 0.587], ["C", "9b", 0.078, 0.6724, 0.689], ["C", "9b", 0.1879, 0.4435, 0.421], ["H", "9b", 0.0126, 0.7385, 0.9239], ["H", "9b", 0.0256, 0.6947, 0.0738], ["H", "9b", 0.039, 0.8707, 0.5641], ["H", "9b", 0.0454, 0.2853, 0.9712], ["H", "9b", 0.0542, 0.1118, 0.314], ["H", "9b", 0.063, 0.2436, 0.5653], ["H", "9b", 0.0766, 0.8331, 0.3115], ["H", "9b", 0.0886, 0.1957, 0.7811], ["H", "9b", 0.1015, 0.3455, 0.117], ["H", "9b", 0.1021, 0.4059, 0.7764], ["H", "9b", 0.1144, 0.008, 0.5241], ["H", "9b", 0.1083, 0.3769, 0.396], ["H", "9b", 0.1237, 0.7597, 0.7004], ["H", "9b", 0.1848, 0.1314, 0.2868], ["H", "9b", 0.2007, 0.4361, 0.52], ["H", "9b", 0.1848, 0.7526, 0.3695]], "relaxed_in": "r²SCAN+rVV10", "starting_structure": "a measured one from the Crystallography Open Database"}, "values": {"electron_mass_mₑ": 0.91, "electron_masses_by_direction_mₑ": {"in the ab plane": 0.78, "along c": 1.4}, "electron_density_of_states_mass_mₑ": 0.92, "effective_density_of_conduction_states_at_300_K_per_cm3": 2.2e+19, "conduction_bottom_at": "Γ", "distance_to_the_next_conduction_band_eV": 0.53, "hole_mass_mₑ": 14, "hole_masses_by_direction_mₑ": {"in the ab plane": 16, "along c": 11}, "hole_density_of_states_mass_mₑ": 9.0, "effective_density_of_valence_states_at_300_K_per_cm3": 6.8e+20, "valence_top_at": "near k = (1, 0, 0.11)", "distance_to_the_next_valence_band_eV": 0.0}, "ground_state": {"method": "r²SCAN+rVV10", "program": "dft", "energy_above_hull_meV_per_atom": 68, "magnetic_order": "none"}, "notes_on_the_results": {"on_the_method": {"known_error": "We have no test on crystals of molecules or on bands as narrow as its holes', whose masses depend strongly on the functional, and whose real carriers often hop as small polarons."}}, "run_times": {"this_property": ["r²SCAN+rVV10 single point with band energies, 6 runs (71 atoms, 3×3×3 k-mesh): from 20 s (bands at 1 k-point) to 3.2 min (bands at 320 k-points) on 16 vCPUs, summing to 8.4 min.", "BoltzTraP2, band interpolation and Boltzmann transport (71 atoms, 5 bands, 233 irreducible k-points): 2 s on 4 vCPUs (AMD EPYC).", "Together these used 2.2 vCPU-hours."]}}